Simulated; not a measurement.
{"formula": "Ca2YBiO6", "space_group": "R-3", "property": "electric field gradients and quadrupole couplings", "method": {"name": "r²SCAN", "program": "dft", "known_error": "In our tests on 74 crystals, 83 quadrupole couplings of various elements lay typically 10% from the measured ones, and within 25% four times in five, though small ones can be far off."}, "notes": ["The gradients are for atoms at rest. Vzz is the tensor's principal value of largest size. A coupling is the size of eQVzz/h, for the isotope's tabulated quadrupole moment Q (Stone, IAEA, INDC(NDS)-0833, 2021, and for Bi arXiv:2503.19488). The gradients are calculated with harder PAW data than usual, which can change the gradients at elements other than Bi by about a tenth.", "Spin–orbit coupling is left out, which can move the gradients at and beside Bi. In our tests it moved some heavy elements' by next to nothing, and Bi's in Bi₂Se₃ by over half.", "The remaining notes are on the crystal's structure and ground state.", "The gap in r²SCAN is typically 20 to 30% too narrow, by our tests."], "caution": "The crystal's structure or ground state is in some doubt; see the notes after the results.", "structure": {"cell": {"a": 5.853, "c": 14.456}, "sites": [["Ca", "6c", 0, 0, 0.2774], ["Y", "3a", 0, 0, 0], ["Bi", "3b", 0, 0, 0.5], ["O", "18f", 0.0277, 0.4045, 0.2545]], "relaxed_in": "r²SCAN", "starting_structure": "a calculated one from the Alexandria database"}, "values": {"sites": {"Ca": {"Vzz_1e21_V_per_m2": 4.34, "asymmetry": 0.0, "isotope": "43Ca", "quadrupole_coupling_size_MHz": 4.29, "highest_NQR_line_MHz": 0.918}, "Y": {"Vzz_1e21_V_per_m2": 5.72, "asymmetry": 0.0}, "Bi": {"Vzz_1e21_V_per_m2": -8.08, "asymmetry": 0.0, "Vzz_axis": "along c", "isotope": "209Bi", "quadrupole_coupling_size_MHz": 82.4, "highest_NQR_line_MHz": 13.7}, "O": {"Vzz_1e21_V_per_m2": 8.47, "asymmetry": 0.21, "isotope": "17O", "quadrupole_coupling_size_MHz": 5.25, "highest_NQR_line_MHz": 1.56}}}, "ground_state": {"method": "r²SCAN", "program": "dft", "energy_above_hull_meV_per_atom": 18, "magnetic_order": "none"}, "notes_on_the_results": {"notes": ["By Löwdin's projections, Bi's p orbital along the axis of Vzz holds 0.58 electrons, and the two across it 0.57 each on average. These counts move charge from anions to cations, so they compare only between sites with like neighbours, and to about 0.03 electron. In our tests an imbalance of under 0.2 electron followed the gradient poorly.", "The remaining notes are on the crystal's structure and ground state.", "Another structure of this formula, one from Alexandria in space group R3, lies 18 meV per atom below the crystal."]}, "run_times": {"this_property": ["r²SCAN single point with electric field gradients (10 atoms, 320 k-points, 800 eV cutoff): 18 s on 4 vCPUs (AMD EPYC).", "r²SCAN single point (10 atoms, 320 k-points): 11 s on 4 vCPUs (AMD EPYC).", "Together these used 1.9 vCPU-minutes."]}}